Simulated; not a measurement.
{"material": "amorphous BeO on GaN", "family": "amorphous insulators on GaN and silicon carbide", "design": {"channel": "GaN", "host": "Be", "guest": null, "share": 0.4, "nitrogen": 0}, "what": "one periodic stack of amorphous BeO and GaN(0001), with two interfaces", "formula": "Be80Ga120H18N120O89", "method": "Quenched from the melt with the learned potential PET-MAD, and partly relaxed in r²SCAN with the channel's inner planes held. The barriers use this stack's line-up, HSE06 edges for the channel, and dielectric-dependent PBE0 edges for the vibrating glass. The channel is two mirrored halves, whose backs are capped with hydrogen and face each other across a gap.", "check_against_measurements": {"summary": "Barriers for holes were compared with 18 photoemission values from three groups, mostly of simple oxides on GaN. A change of insulator within one group's values was 0.63 eV off, against 1.03 eV for predicting no change, but among the metal oxides alone it was hardly better than predicting no change. Barriers for electrons failed the same check (1.6 eV off, no better than no change), and oxynitrides, the interface's own dipole and the other properties are unchecked.", "properties": {"barrier for holes": {"bar": "missed, with an error in a change of 0.63 eV, where 0.5 was allowed and predicting no change gives 1.03", "least_change_taken_as_resolved": "0.65 eV"}}, "failed": {"barrier for electrons": "an error in a change of 1.63 eV, against a bar of 0.50 and 1.60 for predicting no change"}}, "known_limit": "Against 12 measured cases on GaN and SiC, ten of this method's conduction edges were within about 0.8 eV, as often high as low. MgO's was about 3 eV too low, and that of an oxide of Al and Ti 1.5 eV too high. So a change in the barrier for electrons between insulators was no better than predicting none.", "caveats": ["By our own rule, a cell is partly crystallised if its cations' strongest Bragg peak is over half a perfect crystal's. Glassy ones have 0.15 to 0.4 of it, and some lie between.", "The hybrid's gaps of these glasses can miss those of real films by about 2 eV either way. Silica's is 9.9 eV against a measured 8.9 (Afanas'ev and Stesmans, 2000), and MgO's barriers on GaN are 2.3 eV for holes and 0.1 for electrons, against a measured 1.2 and 2.8 (Supardan and colleagues, 2019)."], "quench_ps": 14.4, "partly_crystallised": false, "strongest_bragg_peak_of_the_cations": 0.133, "barriers_ev": {"electrons": 2.806, "holes": 2.374}, "r2scan_gap_at_one_k_point_ev": 2.406, "largest_force_left_ev_angstrom": 0.106, "structure_from_learned_potential": {"lattice_angstrom": [[9.567, 5.524, 0.0], [-9.567, 5.524, 0.0], [0.0, 0.0, 45.948]], "sites_fractional": [["Ga", 0.9871, 0.4927, 0.611], ["Ga", 0.1611, 0.8239, 0.6114], ["Ga", 0.9953, 0.0004, 0.6104], ["Ga", 0.1647, 0.3406, 0.6103], ["Ga", 0.331, 0.6677, 0.6114], ["Ga", 0.3287, 0.1612, 0.6091], ["Ga", 0.5074, 0.5008, 0.6115], ["Ga", 0.6629, 0.8306, 0.6083], ["Ga", 0.4963, 0.9988, 0.6119], ["Ga", 0.6617, 0.3247, 0.6093], ["Ga", 0.8374, 0.6736, 0.6102], ["Ga", 0.8281, 0.1606, 0.6102], ["N", 0.16, 0.6561, 0.5969], ["N", 0.3279, 0.9913, 0.5968], ["N", 0.164, 0.1701, 0.5977], ["N", 0.3395, 0.5036, 0.598], ["N", 0.4974, 0.8339, 0.5968], ["N", 0.4968, 0.3302, 0.5968], ["N", 0.6679, 0.6674, 0.5957], ["N", 0.8289, 0.9964, 0.5953], ["N", 0.6628, 0.16, 0.5955], ["N", 0.8263, 0.5005, 0.5968], ["N", 0.0044, 0.8388, 0.5963], ["N", 0.9924, 0.3287, 0.5963], ["Ga", 0.1659, 0.6651, 0.5545], ["Ga", 0.3329, 0.998, 0.5544], ["Ga", 0.166, 0.1672, 0.5545], ["Ga", 0.3349, 0.5011, 0.5549], ["Ga", 0.4996, 0.834, 0.5543], ["Ga", 0.4999, 0.3335, 0.5542], ["Ga", 0.667, 0.6666, 0.5538], ["Ga", 0.8329, 0.9999, 0.5536], ["Ga", 0.6661, 0.1651, 0.5538], ["Ga", 0.8327, 0.5003, 0.5543], ["Ga", 0.0011, 0.8343, 0.5541], ["Ga", 0.9985, 0.3326, 0.5541], ["N", 0.0, 0.5, 0.5402], ["N", 0.1667, 0.8333, 0.5402], ["N", 0.0, 0.0, 0.5402], ["N", 0.1667, 0.3333, 0.5402], ["N", 0.3333, 0.6667, 0.5402], ["N", 0.3333, 0.1667, 0.5402], ["N", 0.5, 0.5, 0.5402], ["N", 0.6667, 0.8333, 0.5402], ["N", 0.5, 0.0, 0.5402], ["N", 0.6667, 0.3333, 0.5402], ["N", 0.8333, 0.6667, 0.5402], ["N", 0.8333, 0.1667, 0.5402], ["Ga", 0.0, 0.5, 0.4976], ["Ga", 0.1667, 0.8333, 0.4976], ["Ga", 0.0, 0.0, 0.4976], ["Ga", 0.1667, 0.3333, 0.4976], ["Ga", 0.3333, 0.6667, 0.4976], ["Ga", 0.3333, 0.1667, 0.4976], ["Ga", 0.5, 0.5, 0.4976], ["Ga", 0.6667, 0.8333, 0.4976], ["Ga", 0.5, 0.0, 0.4976], ["Ga", 0.6667, 0.3333, 0.4976], ["Ga", 0.8333, 0.6667, 0.4976], ["Ga", 0.8333, 0.1667, 0.4976], ["N", 0.1667, 0.6667, 0.4837], ["N", 0.3333, 1.0, 0.4837], ["N", 0.1667, 0.1667, 0.4837], ["N", 0.3333, 0.5, 0.4837], ["N", 0.5, 0.8333, 0.4837], ["N", 0.5, 0.3333, 0.4837], ["N", 0.6667, 0.6667, 0.4837], ["N", 0.8333, 1.0, 0.4837], ["N", 0.6667, 0.1667, 0.4837], ["N", 0.8333, 0.5, 0.4837], ["N", 0.0, 0.8333, 0.4837], ["N", 1.0, 0.3333, 0.4837], ["Ga", 0.1667, 0.6667, 0.4411], ["Ga", 0.3333, 1.0, 0.4411], ["Ga", 0.1667, 0.1667, 0.4411], ["Ga", 0.3333, 0.5, 0.4411], ["Ga", 0.5, 0.8333, 0.4411], ["Ga", 0.5, 0.3333, 0.4411], ["Ga", 0.6667, 0.6667, 0.4411], ["Ga", 0.8333, 1.0, 0.4411], ["Ga", 0.6667, 0.1667, 0.4411], ["Ga", 0.8333, 0.5, 0.4411], ["Ga", 0.0, 0.8333, 0.4411], ["Ga", 1.0, 0.3333, 0.4411], ["N", 0.0, 0.5, 0.4271], ["N", 0.1667, 0.8333, 0.4271], ["N", 0.0, 0.0, 0.4271], ["N", 0.1667, 0.3333, 0.4271], ["N", 0.3333, 0.6667, 0.4271], ["N", 0.3333, 0.1667, 0.4271], ["N", 0.5, 0.5, 0.4271], ["N", 0.6667, 0.8333, 0.4271], ["N", 0.5, 0.0, 0.4271], ["N", 0.6667, 0.3333, 0.4271], ["N", 0.8333, 0.6667, 0.4271], ["N", 0.8333, 0.1667, 0.4271], ["Ga", 0.0, 0.5, 0.3845], ["Ga", 0.1667, 0.8333, 0.3845], ["Ga", 0.0, 0.0, 0.3845], ["Ga", 0.1667, 0.3333, 0.3845], ["Ga", 0.3333, 0.6667, 0.3845], ["Ga", 0.3333, 0.1667, 0.3845], ["Ga", 0.5, 0.5, 0.3845], ["Ga", 0.6667, 0.8333, 0.3845], ["Ga", 0.5, 0.0, 0.3845], ["Ga", 0.6667, 0.3333, 0.3845], ["Ga", 0.8333, 0.6667, 0.3845], ["Ga", 0.8333, 0.1667, 0.3845], ["N", 0.1667, 0.6667, 0.3706], ["N", 0.3333, 1.0, 0.3706], ["N", 0.1667, 0.1667, 0.3706], ["N", 0.3333, 0.5, 0.3706], ["N", 0.5, 0.8333, 0.3706], ["N", 0.5, 0.3333, 0.3706], ["N", 0.6667, 0.6667, 0.3706], ["N", 0.8333, 1.0, 0.3706], ["N", 0.6667, 0.1667, 0.3706], ["N", 0.8333, 0.5, 0.3706], ["N", 0.0, 0.8333, 0.3706], ["N", 1.0, 0.3333, 0.3706], ["H", 0.3333, 1.0, 0.3484], ["H", 0.1667, 0.1667, 0.3484], ["H", 0.3333, 0.5, 0.3484], ["H", 0.5, 0.8333, 0.3484], ["H", 0.6667, 0.6667, 0.3484], ["H", 0.6667, 0.1667, 0.3484], ["H", 0.8333, 0.5, 0.3484], ["H", 0.0, 0.8333, 0.3484], ["H", 1.0, 0.3333, 0.3484], ["Ga", 0.0048, 0.5032, 0.0003], ["Ga", 0.1675, 0.8294, 0.9996], ["Ga", 0.0113, 0.0086, 0.0001], ["Ga", 0.1684, 0.3406, 0.0016], ["Ga", 0.339, 0.6755, 0.9997], ["Ga", 0.3328, 0.1672, 0.0036], ["Ga", 0.4963, 0.5012, 0.9998], ["Ga", 0.6697, 0.8386, 0.9984], ["Ga", 0.5074, 0.0061, 0.0021], ["Ga", 0.6649, 0.3324, 0.9984], ["Ga", 0.8356, 0.6767, 0.9987], ["Ga", 0.8413, 0.1746, 0.9998], ["N", 0.1713, 0.6692, 0.0146], ["N", 0.3333, 0.9981, 0.0139], ["N", 0.1694, 0.1743, 0.0155], ["N", 0.3366, 0.5084, 0.0143], ["N", 0.5066, 0.8389, 0.0149], ["N", 0.5029, 0.3377, 0.0148], ["N", 0.6658, 0.6686, 0.0123], ["N", 0.8397, 0.0036, 0.0124], ["N", 0.6745, 0.1747, 0.0144], ["N", 0.8327, 0.5049, 0.011], ["N", 0.003, 0.8367, 0.0144], ["N", 0.0024, 0.3383, 0.0158], ["Ga", 0.1676, 0.667, 0.0566], ["Ga", 0.3328, 0.9986, 0.0567], ["Ga", 0.1662, 0.1675, 0.0573], ["Ga", 0.334, 0.5014, 0.0565], ["Ga", 0.501, 0.8334, 0.0566], ["Ga", 0.5014, 0.3347, 0.0567], ["Ga", 0.6666, 0.6671, 0.0557], ["Ga", 0.8341, 0.0004, 0.0556], ["Ga", 0.6685, 0.1685, 0.0566], ["Ga", 0.8331, 0.5006, 0.0552], ["Ga", 0.0005, 0.8336, 0.0564], ["Ga", 0.0002, 0.3338, 0.0571], ["N", 0.0, 0.5, 0.0705], ["N", 0.1667, 0.8333, 0.0705], ["N", 0.0, 0.0, 0.0705], ["N", 0.1667, 0.3333, 0.0705], ["N", 0.3333, 0.6667, 0.0705], ["N", 0.3333, 0.1667, 0.0705], ["N", 0.5, 0.5, 0.0705], ["N", 0.6667, 0.8333, 0.0705], ["N", 0.5, 0.0, 0.0705], ["N", 0.6667, 0.3333, 0.0705], ["N", 0.8333, 0.6667, 0.0705], ["N", 0.8333, 0.1667, 0.0705], ["Ga", 0.0, 0.5, 0.113], ["Ga", 0.1667, 0.8333, 0.113], ["Ga", 0.0, 0.0, 0.113], ["Ga", 0.1667, 0.3333, 0.113], ["Ga", 0.3333, 0.6667, 0.113], ["Ga", 0.3333, 0.1667, 0.113], ["Ga", 0.5, 0.5, 0.113], ["Ga", 0.6667, 0.8333, 0.113], ["Ga", 0.5, 0.0, 0.113], ["Ga", 0.6667, 0.3333, 0.113], ["Ga", 0.8333, 0.6667, 0.113], ["Ga", 0.8333, 0.1667, 0.113], ["N", 0.1667, 0.6667, 0.127], ["N", 0.3333, 1.0, 0.127], ["N", 0.1667, 0.1667, 0.127], ["N", 0.3333, 0.5, 0.127], ["N", 0.5, 0.8333, 0.127], ["N", 0.5, 0.3333, 0.127], ["N", 0.6667, 0.6667, 0.127], ["N", 0.8333, 1.0, 0.127], ["N", 0.6667, 0.1667, 0.127], ["N", 0.8333, 0.5, 0.127], ["N", 0.0, 0.8333, 0.127], ["N", 1.0, 0.3333, 0.127], ["Ga", 0.1667, 0.6667, 0.1696], ["Ga", 0.3333, 1.0, 0.1696], ["Ga", 0.1667, 0.1667, 0.1696], ["Ga", 0.3333, 0.5, 0.1696], ["Ga", 0.5, 0.8333, 0.1696], ["Ga", 0.5, 0.3333, 0.1696], ["Ga", 0.6667, 0.6667, 0.1696], ["Ga", 0.8333, 1.0, 0.1696], ["Ga", 0.6667, 0.1667, 0.1696], ["Ga", 0.8333, 0.5, 0.1696], ["Ga", 0.0, 0.8333, 0.1696], ["Ga", 1.0, 0.3333, 0.1696], ["N", 0.0, 0.5, 0.1835], ["N", 0.1667, 0.8333, 0.1835], ["N", 0.0, 0.0, 0.1835], ["N", 0.1667, 0.3333, 0.1835], ["N", 0.3333, 0.6667, 0.1835], ["N", 0.3333, 0.1667, 0.1835], ["N", 0.5, 0.5, 0.1835], ["N", 0.6667, 0.8333, 0.1835], ["N", 0.5, 0.0, 0.1835], ["N", 0.6667, 0.3333, 0.1835], ["N", 0.8333, 0.6667, 0.1835], ["N", 0.8333, 0.1667, 0.1835], ["Ga", 0.0, 0.5, 0.2261], ["Ga", 0.1667, 0.8333, 0.2261], ["Ga", 0.0, 0.0, 0.2261], ["Ga", 0.1667, 0.3333, 0.2261], ["Ga", 0.3333, 0.6667, 0.2261], ["Ga", 0.3333, 0.1667, 0.2261], ["Ga", 0.5, 0.5, 0.2261], ["Ga", 0.6667, 0.8333, 0.2261], ["Ga", 0.5, 0.0, 0.2261], ["Ga", 0.6667, 0.3333, 0.2261], ["Ga", 0.8333, 0.6667, 0.2261], ["Ga", 0.8333, 0.1667, 0.2261], ["N", 0.1667, 0.6667, 0.24], ["N", 0.3333, 1.0, 0.24], ["N", 0.1667, 0.1667, 0.24], ["N", 0.3333, 0.5, 0.24], ["N", 0.5, 0.8333, 0.24], ["N", 0.5, 0.3333, 0.24], ["N", 0.6667, 0.6667, 0.24], ["N", 0.8333, 1.0, 0.24], ["N", 0.6667, 0.1667, 0.24], ["N", 0.8333, 0.5, 0.24], ["N", 0.0, 0.8333, 0.24], ["N", 1.0, 0.3333, 0.24], ["H", 0.3333, 1.0, 0.2622], ["H", 0.1667, 0.1667, 0.2622], ["H", 0.3333, 0.5, 0.2622], ["H", 0.5, 0.8333, 0.2622], ["H", 0.6667, 0.6667, 0.2622], ["H", 0.6667, 0.1667, 0.2622], ["H", 0.8333, 0.5, 0.2622], ["H", 0.0, 0.8333, 0.2622], ["H", 1.0, 0.3333, 0.2622], ["O", 0.355, 0.0908, 0.6974], ["Be", 0.2109, 0.4148, 0.8481], ["Be", 0.2302, 0.73, 0.6684], ["Be", 0.4322, 0.2101, 0.7217], ["O", 0.8775, 0.998, 0.926], ["Be", 0.7134, 0.7793, 0.8235], ["Be", 0.1623, 0.4842, 0.9029], ["O", 0.9195, 0.9625, 0.7549], ["O", 0.0832, 0.7083, 0.8141], ["Be", 0.6158, 0.7563, 0.7703], ["O", 0.0912, 0.6691, 0.7401], ["O", 0.6585, 0.8198, 0.6508], ["Be", 0.7966, 0.6116, 0.7058], ["Be", 0.7067, 0.6906, 0.6607], ["O", 0.5028, 0.0249, 0.6527], ["O", 0.5488, 0.1098, 0.7794], ["O", 0.8583, 0.0068, 0.6966], ["Be", 0.2508, 0.3084, 0.8999], ["O", 0.4756, 0.7177, 0.7837], ["Be", 0.3852, 0.7612, 0.7677], ["O", 0.723, 0.4628, 0.687], ["O", 0.9608, 0.0829, 0.868], ["O", 0.7352, 0.5354, 0.7371], ["Be", 0.7056, 0.164, 0.78], ["O", 0.8162, 0.3828, 0.8855], ["Be", 0.0476, 0.4334, 0.6663], ["Be", 0.5259, 0.8708, 0.9514], ["Be", 0.6062, 0.8914, 0.8571], ["Be", 0.0824, 0.2027, 0.8539], ["Be", 0.1096, 0.4287, 0.7121], ["O", 0.2392, 0.2998, 0.8646], ["O", 0.7747, 0.1712, 0.7499], ["O", 0.0818, 0.2956, 0.8276], ["Be", 0.5818, 0.352, 0.8179], ["O", 0.7854, 0.1114, 0.6503], ["O", 0.5848, 0.7876, 0.8339], ["Be", 0.0266, 0.7706, 0.7362], ["O", 0.1871, 0.6485, 0.9163], ["O", 0.0217, 0.408, 0.7406], ["O", 0.535, 0.0157, 0.9628], ["Be", 0.8239, 0.3972, 0.8039], ["O", 0.4632, 0.3796, 0.8277], ["Be", 0.2424, 0.787, 0.8108], ["O", 0.4388, 0.0876, 0.9171], ["Be", 0.6389, 0.4043, 0.7179], ["O", 0.5394, 0.9792, 0.8675], ["Be", 0.916, 0.539, 0.8937], ["O", 0.821, 0.8155, 0.8486], ["Be", 0.0221, 0.8496, 0.9571], ["Be", 0.0564, 0.6283, 0.9423], ["O", 0.857, 0.7221, 0.6492], ["Be", 0.3119, 0.4338, 0.946], ["Be", 0.426, 0.9961, 0.7957], ["O", 0.5694, 0.5345, 0.65], ["O", 0.7087, 0.6799, 0.6947], ["Be", 0.1264, 0.2906, 0.6735], ["O", 0.1229, 0.5602, 0.6891], ["Be", 0.9903, 0.6171, 0.8403], ["O", 0.3255, 0.8478, 0.7821], ["O", 0.3402, 0.1819, 0.9638], ["O", 0.1132, 0.7811, 0.9605], ["O", 0.1253, 0.7651, 0.6499], ["O", 0.2863, 0.4485, 0.9135], ["Be", 0.0065, 0.7845, 0.6679], ["O", 0.3909, 0.1781, 0.8682], ["O", 0.7228, 0.7485, 0.7909], ["O", 0.6649, 0.2851, 0.6482], ["O", 0.0281, 0.4978, 0.9614], ["O", 0.1826, 0.5108, 0.8683], ["Be", 0.5796, 0.4626, 0.678], ["O", 0.2359, 0.8118, 0.699], ["Be", 0.2829, 0.6161, 0.8478], ["Be", 0.0066, 0.5229, 0.7529], ["Be", 0.8531, 0.1636, 0.6865], ["O", 0.3922, 0.0079, 0.8277], ["O", 0.9324, 0.4492, 0.6499], ["Be", 0.3575, 0.6151, 0.7146], ["Be", 0.4476, 0.7093, 0.8168], ["O", 0.3537, 0.7209, 0.6507], ["Be", 0.4811, 0.1387, 0.848], ["O", 0.7192, 0.1694, 0.6943], ["Be", 0.6193, 0.7253, 0.7106], ["Be", 0.4945, 0.7511, 0.665], ["O", 0.3347, 0.7561, 0.8335], ["Be", 0.8379, 0.1046, 0.9366], ["Be", 0.3703, 0.2863, 0.8531], ["O", 0.3791, 0.7215, 0.9609], ["O", 0.4774, 0.8656, 0.9173], ["O", 0.0247, 0.6469, 0.8723], ["Be", 0.8149, 0.9407, 0.7292], ["Be", 0.7589, 0.7953, 0.8806], ["Be", 0.4083, 0.9487, 0.9023], ["O", 0.6185, 0.2707, 0.8402], ["Be", 0.3542, 0.1413, 0.9], ["Be", 0.4738, 0.322, 0.9575], ["O", 0.3876, 0.212, 0.7547], ["Be", 0.8628, 0.2919, 0.9019], ["O", 0.009, 0.2247, 0.777], ["Be", 0.7961, 0.9748, 0.6593], ["O", 0.3318, 0.138, 0.648], ["Be", 0.9851, 0.0699, 0.7829], ["Be", 0.933, 0.2649, 0.7543], ["O", 0.2892, 0.3523, 0.7865], ["Be", 0.2064, 0.1237, 0.9459], ["O", 0.7024, 0.9029, 0.8828], ["O", 0.6717, 0.8123, 0.7389], ["Be", 0.4156, 0.0862, 0.6656], ["Be", 0.6221, 0.9791, 0.8974], ["Be", 0.2404, 0.114, 0.6756], ["Be", 0.7752, 0.8446, 0.9368], ["Be", 0.0788, 0.9679, 0.7586], ["Be", 0.0764, 0.6585, 0.7036], ["Be", 0.2489, 0.765, 0.7303], ["O", 0.2678, 0.4541, 0.7134], ["Be", 0.6604, 0.1447, 0.6617], ["Be", 0.1638, 0.7246, 0.8886], ["O", 0.9611, 0.7025, 0.7014], ["O", 0.6473, 0.3753, 0.7868], ["O", 0.9036, 0.5137, 0.7774], ["O", 0.4767, 0.3745, 0.7042], ["Be", 0.8336, 0.6727, 0.9283], ["Be", 0.5354, 0.2341, 0.765], ["Be", 0.2113, 0.9451, 0.7046], ["O", 0.0044, 0.2959, 0.6898], ["O", 0.0989, 0.9553, 0.6807], ["Be", 0.1421, 0.3079, 0.7952], ["Be", 0.8968, 0.9758, 0.8426], ["Be", 0.9897, 0.0033, 0.6799], ["O", 0.0776, 0.0056, 0.9622], ["O", 0.894, 0.0385, 0.8127], ["O", 0.6599, 0.851, 0.9582], ["Be", 0.9231, 0.1986, 0.8095], ["O", 0.8565, 0.7512, 0.9593], ["O", 0.7615, 0.7336, 0.91], ["O", 0.8533, 0.4832, 0.8322], ["O", 0.7676, 0.1263, 0.9071], ["O", 0.3403, 0.5366, 0.8281], ["O", 0.5991, 0.2924, 0.9593], ["O", 0.9508, 0.0162, 0.6485], ["O", 0.3417, 0.7078, 0.7375], ["O", 0.5971, 0.2563, 0.731], ["O", 0.1442, 0.9266, 0.7348], ["Be", 0.9889, 0.6752, 0.7878], ["O", 0.8163, 0.2505, 0.8039], ["Be", 0.786, 0.4078, 0.6637], ["O", 0.1522, 0.3892, 0.6481], ["O", 0.9204, 0.6045, 0.9234], ["Be", 0.3837, 0.4392, 0.8112], ["Be", 0.7591, 0.3681, 0.8546], ["Be", 0.7535, 0.4879, 0.7661], ["O", 0.2089, 0.2283, 0.6864], ["Be", 0.2764, 0.2129, 0.7738], ["O", 0.0138, 0.3591, 0.9139], ["Be", 0.3247, 0.3591, 0.7034], ["O", 0.4563, 0.4537, 0.9598], ["Be", 0.6912, 0.1912, 0.7249], ["Be", 0.8481, 0.8133, 0.7708], ["O", 0.8844, 0.21, 0.9611], ["O", 0.285, 0.8682, 0.881], ["Be", 0.8524, 0.0361, 0.8945], ["Be", 0.0247, 0.3581, 0.9492], ["Be", 0.3808, 0.9011, 0.8528], ["O", 0.4859, 0.6968, 0.6953], ["O", 0.2488, 0.181, 0.9142], ["Be", 0.5222, 0.1329, 0.9463], ["O", 0.9586, 0.7699, 0.7682], ["O", 0.1368, 0.0815, 0.7823], ["Be", 0.3355, 0.7278, 0.9298], ["O", 0.1694, 0.3567, 0.962]]}, "structure_after_r2scan": {"lattice_angstrom": [[9.567, 5.524, 0.0], [-9.567, 5.524, 0.0], [0.0, 0.0, 45.948]], "sites_fractional": [["Ga", 0.9872, 0.4921, 0.6109], ["Ga", 0.161, 0.824, 0.6112], ["Ga", 0.9951, 0.0004, 0.6102], ["Ga", 0.1647, 0.3407, 0.6101], ["Ga", 0.3309, 0.6678, 0.6113], ["Ga", 0.3284, 0.161, 0.6091], ["Ga", 0.5078, 0.5008, 0.6118], ["Ga", 0.6622, 0.8296, 0.6083], ["Ga", 0.4963, 0.9989, 0.6117], ["Ga", 0.6616, 0.3249, 0.6094], ["Ga", 0.8376, 0.6734, 0.6102], ["Ga", 0.8278, 0.1603, 0.6098], ["N", 0.1599, 0.6561, 0.5969], ["N", 0.3281, 0.9916, 0.5967], ["N", 0.1637, 0.1699, 0.5977], ["N", 0.3398, 0.5039, 0.5981], ["N", 0.4974, 0.8339, 0.5967], ["N", 0.4968, 0.3302, 0.5969], ["N", 0.6681, 0.667, 0.5958], ["N", 0.8283, 0.9959, 0.5953], ["N", 0.6628, 0.1606, 0.5955], ["N", 0.8263, 0.5001, 0.5969], ["N", 0.004, 0.8387, 0.5963], ["N", 0.9923, 0.3287, 0.5962], ["Ga", 0.1658, 0.665, 0.5545], ["Ga", 0.3328, 0.9981, 0.5543], ["Ga", 0.166, 0.1672, 0.5545], ["Ga", 0.3351, 0.5012, 0.5549], ["Ga", 0.4996, 0.8341, 0.5542], ["Ga", 0.4999, 0.3336, 0.5543], ["Ga", 0.667, 0.6665, 0.5538], ["Ga", 0.8328, 0.9997, 0.5535], ["Ga", 0.666, 0.1653, 0.5538], ["Ga", 0.8326, 0.5003, 0.5543], ["Ga", 0.0011, 0.8344, 0.5541], ["Ga", 0.9986, 0.3327, 0.554], ["N", 0.0, 0.5, 0.5402], ["N", 0.1667, 0.8333, 0.5402], ["N", 0.0, 0.0, 0.5402], ["N", 0.1667, 0.3333, 0.5402], ["N", 0.3333, 0.6667, 0.5402], ["N", 0.3333, 0.1667, 0.5402], ["N", 0.5, 0.5, 0.5402], ["N", 0.6667, 0.8333, 0.5402], ["N", 0.5, 0.0, 0.5402], ["N", 0.6667, 0.3333, 0.5402], ["N", 0.8333, 0.6667, 0.5402], ["N", 0.8333, 0.1667, 0.5402], ["Ga", 0.0, 0.5, 0.4976], ["Ga", 0.1667, 0.8333, 0.4976], ["Ga", 0.0, 0.0, 0.4976], ["Ga", 0.1667, 0.3333, 0.4976], ["Ga", 0.3333, 0.6667, 0.4976], ["Ga", 0.3333, 0.1667, 0.4976], ["Ga", 0.5, 0.5, 0.4976], ["Ga", 0.6667, 0.8333, 0.4976], ["Ga", 0.5, 0.0, 0.4976], ["Ga", 0.6667, 0.3333, 0.4976], ["Ga", 0.8333, 0.6667, 0.4976], ["Ga", 0.8333, 0.1667, 0.4976], ["N", 0.1667, 0.6667, 0.4837], ["N", 0.3333, 1.0, 0.4837], ["N", 0.1667, 0.1667, 0.4837], ["N", 0.3333, 0.5, 0.4837], ["N", 0.5, 0.8333, 0.4837], ["N", 0.5, 0.3333, 0.4837], ["N", 0.6667, 0.6667, 0.4837], ["N", 0.8333, 1.0, 0.4837], ["N", 0.6667, 0.1667, 0.4837], ["N", 0.8333, 0.5, 0.4837], ["N", 0.0, 0.8333, 0.4837], ["N", 1.0, 0.3333, 0.4837], ["Ga", 0.1667, 0.6667, 0.4411], ["Ga", 0.3333, 1.0, 0.4411], ["Ga", 0.1667, 0.1667, 0.4411], ["Ga", 0.3333, 0.5, 0.4411], ["Ga", 0.5, 0.8333, 0.4411], ["Ga", 0.5, 0.3333, 0.4411], ["Ga", 0.6667, 0.6667, 0.4411], ["Ga", 0.8333, 1.0, 0.4411], ["Ga", 0.6667, 0.1667, 0.4411], ["Ga", 0.8333, 0.5, 0.4411], ["Ga", 0.0, 0.8333, 0.4411], ["Ga", 1.0, 0.3333, 0.4411], ["N", 0.0, 0.5, 0.4271], ["N", 0.1667, 0.8333, 0.4271], ["N", 0.0, 0.0, 0.4271], ["N", 0.1667, 0.3333, 0.4271], ["N", 0.3333, 0.6667, 0.4271], ["N", 0.3333, 0.1667, 0.4271], ["N", 0.5, 0.5, 0.4271], ["N", 0.6667, 0.8333, 0.4271], ["N", 0.5, 0.0, 0.4271], ["N", 0.6667, 0.3333, 0.4271], ["N", 0.8333, 0.6667, 0.4271], ["N", 0.8333, 0.1667, 0.4271], ["Ga", 0.0, 0.5, 0.3845], ["Ga", 0.1667, 0.8333, 0.3845], ["Ga", 0.0, 0.0, 0.3845], ["Ga", 0.1667, 0.3333, 0.3845], ["Ga", 0.3333, 0.6667, 0.3845], ["Ga", 0.3333, 0.1667, 0.3845], ["Ga", 0.5, 0.5, 0.3845], ["Ga", 0.6667, 0.8333, 0.3845], ["Ga", 0.5, 0.0, 0.3845], ["Ga", 0.6667, 0.3333, 0.3845], ["Ga", 0.8333, 0.6667, 0.3845], ["Ga", 0.8333, 0.1667, 0.3845], ["N", 0.1667, 0.6667, 0.3706], ["N", 0.3333, 1.0, 0.3706], ["N", 0.1667, 0.1667, 0.3706], ["N", 0.3333, 0.5, 0.3706], ["N", 0.5, 0.8333, 0.3706], ["N", 0.5, 0.3333, 0.3706], ["N", 0.6667, 0.6667, 0.3706], ["N", 0.8333, 1.0, 0.3706], ["N", 0.6667, 0.1667, 0.3706], ["N", 0.8333, 0.5, 0.3706], ["N", 0.0, 0.8333, 0.3706], ["N", 1.0, 0.3333, 0.3706], ["H", 0.3333, 1.0, 0.3484], ["H", 0.1667, 0.1667, 0.3484], ["H", 0.3333, 0.5, 0.3484], ["H", 0.5, 0.8333, 0.3484], ["H", 0.6667, 0.6667, 0.3484], ["H", 0.6667, 0.1667, 0.3484], ["H", 0.8333, 0.5, 0.3484], ["H", 0.0, 0.8333, 0.3484], ["H", 1.0, 0.3333, 0.3484], ["Ga", 0.0043, 0.5005, 0.0004], ["Ga", 0.167, 0.8267, 0.9998], ["Ga", 0.011, 0.0063, 0.0004], ["Ga", 0.1679, 0.3381, 0.0016], ["Ga", 0.3387, 0.6731, 0.9998], ["Ga", 0.3319, 0.1649, 0.0038], ["Ga", 0.4956, 0.4987, 0.9999], ["Ga", 0.6696, 0.8367, 0.9984], ["Ga", 0.5068, 0.0037, 0.0021], ["Ga", 0.6643, 0.3297, 0.9984], ["Ga", 0.8345, 0.674, 0.9991], ["Ga", 0.8409, 0.172, 0.9999], ["N", 0.1709, 0.6667, 0.0147], ["N", 0.3332, 0.9962, 0.0139], ["N", 0.1689, 0.1722, 0.0156], ["N", 0.3361, 0.506, 0.0143], ["N", 0.5065, 0.837, 0.0149], ["N", 0.5025, 0.3356, 0.0148], ["N", 0.6651, 0.6668, 0.0123], ["N", 0.8393, 0.0014, 0.0125], ["N", 0.6742, 0.1724, 0.0143], ["N", 0.8324, 0.5027, 0.0111], ["N", 0.0026, 0.8345, 0.0144], ["N", 0.002, 0.3358, 0.0158], ["Ga", 0.1676, 0.6667, 0.0566], ["Ga", 0.3328, 0.9983, 0.0567], ["Ga", 0.1661, 0.1674, 0.0574], ["Ga", 0.3338, 0.5012, 0.0565], ["Ga", 0.5009, 0.8333, 0.0567], ["Ga", 0.5013, 0.3346, 0.0568], ["Ga", 0.6663, 0.6669, 0.0557], ["Ga", 0.834, 0.0001, 0.0557], ["Ga", 0.6684, 0.1683, 0.0565], ["Ga", 0.8328, 0.5003, 0.0553], ["Ga", 0.0004, 0.8335, 0.0565], ["Ga", 0.0001, 0.3336, 0.0571], ["N", 0.0, 0.5, 0.0705], ["N", 0.1667, 0.8333, 0.0705], ["N", 0.0, 0.0, 0.0705], ["N", 0.1667, 0.3333, 0.0705], ["N", 0.3333, 0.6667, 0.0705], ["N", 0.3333, 0.1667, 0.0705], ["N", 0.5, 0.5, 0.0705], ["N", 0.6667, 0.8333, 0.0705], ["N", 0.5, 0.0, 0.0705], ["N", 0.6667, 0.3333, 0.0705], ["N", 0.8333, 0.6667, 0.0705], ["N", 0.8333, 0.1667, 0.0705], ["Ga", 0.0, 0.5, 0.113], ["Ga", 0.1667, 0.8333, 0.113], ["Ga", 0.0, 0.0, 0.113], ["Ga", 0.1667, 0.3333, 0.113], ["Ga", 0.3333, 0.6667, 0.113], ["Ga", 0.3333, 0.1667, 0.113], ["Ga", 0.5, 0.5, 0.113], ["Ga", 0.6667, 0.8333, 0.113], ["Ga", 0.5, 0.0, 0.113], ["Ga", 0.6667, 0.3333, 0.113], ["Ga", 0.8333, 0.6667, 0.113], ["Ga", 0.8333, 0.1667, 0.113], ["N", 0.1667, 0.6667, 0.127], ["N", 0.3333, 1.0, 0.127], ["N", 0.1667, 0.1667, 0.127], ["N", 0.3333, 0.5, 0.127], ["N", 0.5, 0.8333, 0.127], ["N", 0.5, 0.3333, 0.127], ["N", 0.6667, 0.6667, 0.127], ["N", 0.8333, 1.0, 0.127], ["N", 0.6667, 0.1667, 0.127], ["N", 0.8333, 0.5, 0.127], ["N", 0.0, 0.8333, 0.127], ["N", 1.0, 0.3333, 0.127], ["Ga", 0.1667, 0.6667, 0.1696], ["Ga", 0.3333, 1.0, 0.1696], ["Ga", 0.1667, 0.1667, 0.1696], ["Ga", 0.3333, 0.5, 0.1696], ["Ga", 0.5, 0.8333, 0.1696], ["Ga", 0.5, 0.3333, 0.1696], ["Ga", 0.6667, 0.6667, 0.1696], ["Ga", 0.8333, 1.0, 0.1696], ["Ga", 0.6667, 0.1667, 0.1696], ["Ga", 0.8333, 0.5, 0.1696], ["Ga", 0.0, 0.8333, 0.1696], ["Ga", 1.0, 0.3333, 0.1696], ["N", 0.0, 0.5, 0.1835], ["N", 0.1667, 0.8333, 0.1835], ["N", 0.0, 0.0, 0.1835], ["N", 0.1667, 0.3333, 0.1835], ["N", 0.3333, 0.6667, 0.1835], ["N", 0.3333, 0.1667, 0.1835], ["N", 0.5, 0.5, 0.1835], ["N", 0.6667, 0.8333, 0.1835], ["N", 0.5, 0.0, 0.1835], ["N", 0.6667, 0.3333, 0.1835], ["N", 0.8333, 0.6667, 0.1835], ["N", 0.8333, 0.1667, 0.1835], ["Ga", 0.0, 0.5, 0.2261], ["Ga", 0.1667, 0.8333, 0.2261], ["Ga", 0.0, 0.0, 0.2261], ["Ga", 0.1667, 0.3333, 0.2261], ["Ga", 0.3333, 0.6667, 0.2261], ["Ga", 0.3333, 0.1667, 0.2261], ["Ga", 0.5, 0.5, 0.2261], ["Ga", 0.6667, 0.8333, 0.2261], ["Ga", 0.5, 0.0, 0.2261], ["Ga", 0.6667, 0.3333, 0.2261], ["Ga", 0.8333, 0.6667, 0.2261], ["Ga", 0.8333, 0.1667, 0.2261], ["N", 0.1667, 0.6667, 0.24], ["N", 0.3333, 1.0, 0.24], ["N", 0.1667, 0.1667, 0.24], ["N", 0.3333, 0.5, 0.24], ["N", 0.5, 0.8333, 0.24], ["N", 0.5, 0.3333, 0.24], ["N", 0.6667, 0.6667, 0.24], ["N", 0.8333, 1.0, 0.24], ["N", 0.6667, 0.1667, 0.24], ["N", 0.8333, 0.5, 0.24], ["N", 0.0, 0.8333, 0.24], ["N", 1.0, 0.3333, 0.24], ["H", 0.3333, 1.0, 0.2622], ["H", 0.1667, 0.1667, 0.2622], ["H", 0.3333, 0.5, 0.2622], ["H", 0.5, 0.8333, 0.2622], ["H", 0.6667, 0.6667, 0.2622], ["H", 0.6667, 0.1667, 0.2622], ["H", 0.8333, 0.5, 0.2622], ["H", 0.0, 0.8333, 0.2622], ["H", 1.0, 0.3333, 0.2622], ["O", 0.3557, 0.0898, 0.6974], ["Be", 0.2103, 0.412, 0.8479], ["Be", 0.2347, 0.7358, 0.6678], ["Be", 0.4334, 0.2091, 0.7217], ["O", 0.8787, 0.992, 0.9257], ["Be", 0.715, 0.7717, 0.8233], ["Be", 0.1616, 0.4802, 0.903], ["O", 0.9215, 0.9578, 0.7547], ["O", 0.0848, 0.7014, 0.8146], ["Be", 0.6183, 0.759, 0.7703], ["O", 0.093, 0.6661, 0.7402], ["O", 0.6583, 0.8194, 0.6506], ["Be", 0.7983, 0.6154, 0.7059], ["Be", 0.7093, 0.6902, 0.6613], ["O", 0.5039, 0.0259, 0.6526], ["O", 0.5493, 0.107, 0.7794], ["O", 0.8595, 0.0089, 0.6969], ["Be", 0.2498, 0.3054, 0.9], ["O", 0.4787, 0.7218, 0.7839], ["Be", 0.387, 0.7632, 0.7677], ["O", 0.7234, 0.4647, 0.6871], ["O", 0.9598, 0.0779, 0.8678], ["O", 0.7352, 0.5374, 0.7374], ["Be", 0.7056, 0.1586, 0.7797], ["O", 0.8151, 0.3754, 0.8855], ["Be", 0.0468, 0.4316, 0.6663], ["Be", 0.5265, 0.8671, 0.9515], ["Be", 0.6083, 0.8835, 0.8572], ["Be", 0.0802, 0.1996, 0.8539], ["Be", 0.1108, 0.4285, 0.712], ["O", 0.2371, 0.2966, 0.8647], ["O", 0.7751, 0.1675, 0.7495], ["O", 0.0811, 0.2927, 0.8273], ["Be", 0.5814, 0.3493, 0.818], ["O", 0.7849, 0.1105, 0.6497], ["O", 0.5869, 0.7791, 0.8342], ["Be", 0.029, 0.7678, 0.7364], ["O", 0.1872, 0.644, 0.9165], ["O", 0.0215, 0.4047, 0.7406], ["O", 0.5343, 0.0112, 0.9627], ["Be", 0.8255, 0.3927, 0.8038], ["O", 0.4604, 0.3741, 0.8276], ["Be", 0.2441, 0.7846, 0.8113], ["O", 0.4373, 0.0832, 0.9172], ["Be", 0.6404, 0.4065, 0.7181], ["O", 0.5415, 0.9705, 0.8673], ["Be", 0.9157, 0.5315, 0.8941], ["O", 0.8239, 0.8099, 0.8483], ["Be", 0.0209, 0.8451, 0.9575], ["Be", 0.0563, 0.6232, 0.9427], ["O", 0.8583, 0.7206, 0.6493], ["Be", 0.3123, 0.4305, 0.9461], ["Be", 0.4253, 0.9948, 0.7958], ["O", 0.571, 0.5331, 0.6505], ["O", 0.7212, 0.695, 0.6953], ["Be", 0.1271, 0.2899, 0.6732], ["O", 0.1211, 0.5557, 0.6894], ["Be", 0.991, 0.6105, 0.8408], ["O", 0.3246, 0.8464, 0.7824], ["O", 0.338, 0.1793, 0.9641], ["O", 0.1122, 0.7767, 0.9606], ["O", 0.1277, 0.7676, 0.6498], ["O", 0.2866, 0.4459, 0.9136], ["Be", 0.0075, 0.7839, 0.6678], ["O", 0.388, 0.1751, 0.8684], ["O", 0.7238, 0.7442, 0.7905], ["O", 0.6633, 0.2867, 0.6485], ["O", 0.0291, 0.493, 0.9617], ["O", 0.1826, 0.508, 0.8682], ["Be", 0.5756, 0.4486, 0.6766], ["O", 0.2373, 0.8103, 0.6988], ["Be", 0.2826, 0.6127, 0.8476], ["Be", 0.0069, 0.52, 0.7527], ["Be", 0.8543, 0.1621, 0.6869], ["O", 0.3918, 0.0043, 0.8281], ["O", 0.9317, 0.4471, 0.65], ["Be", 0.3607, 0.616, 0.7148], ["Be", 0.4498, 0.7078, 0.817], ["O", 0.3549, 0.7216, 0.6507], ["Be", 0.4768, 0.1373, 0.8478], ["O", 0.7217, 0.1717, 0.694], ["Be", 0.6238, 0.7316, 0.7106], ["Be", 0.4958, 0.7508, 0.6648], ["O", 0.338, 0.7536, 0.8335], ["Be", 0.836, 0.0957, 0.937], ["Be", 0.3678, 0.2837, 0.8533], ["O", 0.3804, 0.7168, 0.961], ["O", 0.4771, 0.8606, 0.9174], ["O", 0.0245, 0.6408, 0.8727], ["Be", 0.8169, 0.9422, 0.7295], ["Be", 0.7611, 0.7885, 0.8804], ["Be", 0.4068, 0.9434, 0.9029], ["O", 0.6166, 0.2671, 0.8402], ["Be", 0.3522, 0.1377, 0.9003], ["Be", 0.473, 0.318, 0.9578], ["O", 0.3895, 0.2104, 0.7548], ["Be", 0.8607, 0.2845, 0.9023], ["O", 0.0097, 0.2203, 0.7766], ["Be", 0.7952, 0.9744, 0.6582], ["O", 0.3313, 0.1373, 0.648], ["Be", 0.9881, 0.0661, 0.7826], ["Be", 0.9337, 0.2608, 0.754], ["O", 0.2887, 0.3495, 0.7862], ["Be", 0.2039, 0.121, 0.9463], ["O", 0.704, 0.8954, 0.8829], ["O", 0.6711, 0.8173, 0.7391], ["Be", 0.4164, 0.0865, 0.6654], ["Be", 0.6218, 0.9714, 0.8973], ["Be", 0.2408, 0.114, 0.6758], ["Be", 0.7758, 0.8389, 0.9367], ["Be", 0.0837, 0.9635, 0.7591], ["Be", 0.0777, 0.6559, 0.7034], ["Be", 0.2505, 0.765, 0.7302], ["O", 0.2698, 0.4548, 0.7137], ["Be", 0.6617, 0.1452, 0.6614], ["Be", 0.1641, 0.7204, 0.8889], ["O", 0.9634, 0.7013, 0.7016], ["O", 0.6476, 0.3736, 0.7869], ["O", 0.904, 0.5104, 0.7773], ["O", 0.4768, 0.3712, 0.7038], ["Be", 0.8322, 0.6649, 0.9287], ["Be", 0.5373, 0.2328, 0.765], ["Be", 0.2121, 0.9436, 0.7045], ["O", 0.0056, 0.294, 0.6897], ["O", 0.0988, 0.9553, 0.681], ["Be", 0.142, 0.3061, 0.7949], ["Be", 0.8997, 0.9703, 0.8423], ["Be", 0.9869, 0.9999, 0.6798], ["O", 0.0754, 0.0011, 0.9623], ["O", 0.8974, 0.034, 0.8125], ["O", 0.6616, 0.8494, 0.958], ["Be", 0.923, 0.1927, 0.8091], ["O", 0.8556, 0.7455, 0.9593], ["O", 0.7623, 0.7267, 0.91], ["O", 0.8544, 0.4771, 0.8323], ["O", 0.7659, 0.1187, 0.9075], ["O", 0.3393, 0.5322, 0.8278], ["O", 0.5973, 0.2875, 0.9594], ["O", 0.9501, 0.0144, 0.6484], ["O", 0.345, 0.71, 0.7375], ["O", 0.601, 0.2584, 0.7311], ["O", 0.1484, 0.9232, 0.7351], ["Be", 0.992, 0.671, 0.7881], ["O", 0.8163, 0.2451, 0.8035], ["Be", 0.7869, 0.4081, 0.664], ["O", 0.1516, 0.3883, 0.6479], ["O", 0.9188, 0.5961, 0.9238], ["Be", 0.3834, 0.436, 0.8109], ["Be", 0.7581, 0.3625, 0.8546], ["Be", 0.7535, 0.4869, 0.7661], ["O", 0.2113, 0.2299, 0.6862], ["Be", 0.2778, 0.211, 0.7737], ["O", 0.013, 0.3543, 0.9139], ["Be", 0.3261, 0.36, 0.7033], ["O", 0.4561, 0.4501, 0.9598], ["Be", 0.6929, 0.191, 0.7247], ["Be", 0.8515, 0.8098, 0.771], ["O", 0.8845, 0.2035, 0.9611], ["O", 0.2861, 0.8636, 0.8811], ["Be", 0.8526, 0.0299, 0.8945], ["Be", 0.0244, 0.3524, 0.9494], ["Be", 0.3849, 0.8978, 0.8531], ["O", 0.4883, 0.6958, 0.6951], ["O", 0.2474, 0.1784, 0.9145], ["Be", 0.5232, 0.129, 0.9463], ["O", 0.9641, 0.7689, 0.769], ["O", 0.1399, 0.0784, 0.7823], ["Be", 0.3356, 0.7217, 0.9301], ["O", 0.1693, 0.3513, 0.9619]]}, "definitions": "The barrier for holes is the channel's valence edge less the insulator's, and that for electrons is the insulator's conduction edge less the channel's. By our own rule, the glass's valence edge passes over one filled level for every 20 anions, which in oxides usually puts it 0.2 to 0.7 eV under the highest, and with nitrogen can put it further. Its conduction edge passes over up to as many empty levels that are spread over fewer than ten atoms.", "run_times": ["r²SCAN and HSE06 on the channel's crystal (4 atoms): 11 s on 16 vCPUs (Intel Xeon).", "melt, quench and vibrations of the glass with PET-MAD, 6 runs (152 atoms): 3,662 to 5,825 s each on 4 vCPUs (AMD EPYC).", "r²SCAN relaxation of the glass in the DFT code, 6 runs (152 atoms): 61 to 230 s each on 16 vCPUs (AMD EPYC, Intel Xeon).", "levels of the glass in the DFT code, once with HSE06 and twice with dielectric-dependent PBE0, 6 runs (152 atoms): 126 to 235 s each on 16 vCPUs (AMD EPYC, Intel Xeon).", "melt and quench of the insulator on the channel with PET-MAD, 10 runs (337 atoms): 764 to 3,295 s each on 16 vCPUs (AMD EPYC, Intel Xeon).", "r²SCAN relaxation of the stack in the DFT code, 10 runs (427 atoms): 246 to 513 s each on 16 vCPUs (AMD EPYC, Intel Xeon)."]}